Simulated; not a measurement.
{"formula": "Ca3Pd4Ge4", "space_group": "I-43m", "property": "electric field gradients and quadrupole couplings", "method": {"name": "r²SCAN", "program": "our DFT code", "known_error": "In our tests on 74 crystals, 83 quadrupole couplings of various elements lay typically 10% from the measured ones, and within 25% four times in five, though small ones can be far off."}, "notes": ["The gradients are for atoms at rest. Vzz is the tensor's principal value of largest size. A coupling is the size of eQVzz/h, for the isotope's tabulated quadrupole moment Q (Stone, IAEA, INDC(NDS)-0833, 2021).", "The gradient at Pd is what is left of large parts that cancel. In our repeats of gradients over 0.3 × 10²¹ V/m² that passed our other checks, our DFT code's and VASP's sizes differed by over a quarter at 3 of 36 sites of Pd and 12 of 55 of Pt."], "caution": "Some of these results are doubtful; see the notes after them.", "values": {"sites": {"Ca": {"Vzz_1e21_V_per_m2": -4.9, "asymmetry": 0.0, "Vzz_axis": "along ⟨100⟩", "isotope": "43Ca", "quadrupole_coupling_size_MHz": 4.84, "highest_NQR_line_MHz": 1.04}, "Pd": {"Vzz_1e21_V_per_m2": 0.12, "asymmetry": 0.0, "isotope": "105Pd", "quadrupole_coupling_size_MHz": 1.93, "highest_NQR_line_MHz": 0.579}, "Ge": {"Vzz_1e21_V_per_m2": -10.2, "asymmetry": 0.0, "isotope": "73Ge", "quadrupole_coupling_size_MHz": 48.2, "highest_NQR_line_MHz": 8.04}}}, "structure": {"cell": {"a": 7.693}, "sites": [["Ca", "6b", 0, 0.5, 0.5], ["Pd", "8c", 0.14, 0.14, 0.14], ["Ge", "8c", 0.3166, 0.3166, 0.3166]], "relaxed_in": "r²SCAN", "starting_structure": "a guess, made by putting other elements into a known structure and scaling its cell"}, "ground_state": {"method": "r²SCAN", "program": "our DFT code", "energy_above_hull_meV_per_atom": 105, "magnetic_order": "none"}, "notes_on_the_results": {"notes": ["Among the atoms of Ca, Vzz lies along 3 different directions.", "At Pd and Ge, a coarser mesh of k-points may change the gradient by up to a quarter, or by 0.04 × 10²¹ V/m² where it is small.", "The remaining notes are on the crystal's structure and ground state.", "Another structure of this formula, one from OQMD in space group Immm, lies 78 meV per atom below the crystal."]}, "run_times": {"this_property": ["Our DFT code, r²SCAN single point with electric field gradients, 2 runs (11 atoms): 23 s (8×8×8 k-mesh) and 37 s (10×10×10 k-mesh) on 4 vCPUs (Intel Xeon)."]}}